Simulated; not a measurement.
{"property": "core-level binding energies and their shifts (XPS)", "surface": "α-cristobalite SiO₂(101) with 4.9 single silanols per nm²", "species": "What this step leaves on the surface.", "step": "Oxidant's insertion, on α-cristobalite SiO₂(101) with 4.9 single silanols per nm²: first ZrCp(NMe₂)₃ binds at O–H and loses NMe₂ as HNMe₂; and in this step O₃ enters a C–H bond of the grafted group's NMe₂", "equation": "O–Zr(C₅H₅)(NMe₂)₂* + O₃ → O–Zr(C₅H₅)(NMe₂)(NMeCH₂–OOOH)*", "notation": "A star marks what is bound to the surface. The atoms before a grafted atom count the surface's hydrogens that its ligands have taken, and it may be bonded to more. Cp is cyclopentadienyl and NMe₂ is dimethylamido.", "molecules": ["ZrCp(NMe₂)₃, (cyclopentadienyl)tris(dimethylamido)zirconium", "O₃, ozone"], "structure_from": "r²SCAN+rVV10 in our DFT code relaxed it, after a search with a learned potential. In that functional the step's energy is -2.71 eV, where a negative one is downhill. That doesn't show that the step occurs, and the product may have lower forms.", "series": ["Core levels after a step on several surfaces: first ZrCp(NMe₂)₃ binds at X–H and loses NMe₂ as HNMe₂; and in this step O₃ enters a C–H bond of the grafted group's NMe₂, changing the surface", "Core levels after a step on α-cristobalite SiO₂(101) with 4.9 single silanols per nm²: first M(C₅H₅)(NMe₂)₃ binds at O–H and loses NMe₂ as HNMe₂; and in this step O₃ enters a C–H bond of the grafted group's NMe₂, changing the central atom M", "Core levels after a step on α-cristobalite SiO₂(101) with 4.9 single silanols per nm²: first a precursor of Zr binds at O–H and loses NMe₂ as HNMe₂; and in this step O₃ enters a C–H bond of the grafted group's NMe₂, changing the rest of the precursor"], "slab": "The slab was cut from the bulk crystal, with two sheets of tetrahedra. Its lowest layers are held at the bulk's places, and their cut bonds are capped with H. Its top was annealed with the learned potential PET-MAD-S 1.6, and r²SCAN+rVV10 then chose among several forms. Here its cell has 67 O, 32 Si, 32 H, Zr, 9 C and 2 N in all, on 1.63 nm², which makes 0.61 of the added species per nm².", "definition": "A binding energy is the energy that takes one electron out of that atom's core shell, with the other electrons relaxed and the nuclei held, as in the main line of an X-ray photoelectron spectrum (XPS). It counts from the clean face's vacuum level, with the substrate's own lines held where they are on the clean face, as spectra are aligned in practice. A measured spectrum counts from the sample's Fermi level, and so lies several eV lower, so it's the distances between the lines here, the substrate's included, that compare with one. A shift is this line less the other, so that a positive one is a higher binding energy. Its initial-state part is the change in the depth of the shell's Kohn–Sham level without a hole, and its final-state part is the rest, which is negative where the hole is better screened. Satellites, multiplets and vibrations are left out.", "method": "Plane-wave PAW DFT in VASP 6.6.1, in r²SCAN, HSE06 and PBEsol, all on that one structure, with a cutoff of 450 eV, real-space projectors, Gaussian smearing of 0.05 eV, the Γ point, and the Coulomb kernel cut off across the vacuum. The PAW files are O, Si_GW, H, Zr_sv, C and N_GW. Each energy is the difference of two self-consistent total energies, with and without the hole (ΔSCF). The hole is spherical and has no spin, and the rest of the core is frozen. The runs have no spin. The electron leaves the slab. Our own classical correction turns the thin slab, with a hole in every cell, into a thick solid with one hole. It treats the hole as a charge in a layered dielectric (after Komsa and Pasquarello, Phys. Rev. Lett. 110, 095505, 2013), whose permittivity is the slab's own answer to a field in r²SCAN. With a hole the bands' fillings are held, with few or no empty bands, so VASP's warnings of too few bands and of their order are expected. The energy is minimised until a step gains under 3 meV, or for at most 16 steps (twice, if those still gain over 30), in PBEsol from the ground state's orbitals, and then in each other functional from the last one's. That aims at the state which grows out of the ground state, though where the hole pulls an empty level down, electrons can drift into it. Charges are Bader's, from critic2, and count the hole's own. They're only a rough guide to a shift, since a hole makes its atom's basin swell, and the border between two atoms of one element moves easily. So a species' gain of Bader electrons overstates what the hole draws from the slab, most of all where its atom is bonded to the surface. A bond here is a distance within about 0.4 Å of the sum of two covalent radii.", "scale": "The calculation gives only differences, so each functional is made to match one measured line of each element, which no shift depends on: Zr 3d5/2 at 178.8 eV from the Fermi level in zirconium (as given by the X-Ray Data Booklet), with HSE06 made to match r²SCAN on ZrCl4 gas instead; O 1s at 539.9 eV in H2O gas (as given by Ozaki et al., 2016); N 1s at 405.52 eV in NH3 gas (as given by Jana and Herbert, 2023); C 1s at 290.84 eV in CH4 gas (as given by Wang and Chong, 2025); Si 2p3/2 at 107.1 eV in SiH4 gas (our estimate from the 107.3 eV that Ozaki et al., 2016 give for Si 2p, which we take for the doublet's centre). ", "known_errors": "Our lab check was on OH, water and small molecules on oxides, half of them on TiO₂. r²SCAN missed 14 measured shifts between two lines of one element in one sample by 0.30 eV on average, or 11% of their mean size (HSE06 by 0.31 eV and PBEsol by 0.29 eV), and by 1.1 at most, and had the right sign in 14 of the 14 of 0.2 eV or more. It missed 4 distances between lines of unlike elements by 0.34 eV on average, or 0.16% (HSE06 by 0.26 eV and PBEsol by 0.53 eV), and by 0.5 at most. That met our own marks. It had no case like this one, with such a species on this sort of substrate, so these values' errors may be larger. A transition metal's own line in a compound is less sure: r²SCAN missed 6 measured shifts of Ti, Cr, Fe and Co between gases by 0.45 eV on average, or 18% (HSE06 by 0.30 eV). The scale of Zr is set in a metallic crystal, and carries over to other materials less well. On such scales r²SCAN's binding energies of gases were off from measurements by -0.1 to +0.1 eV for Sn, -1.2 to -0.3 eV for Ti, -1.1 to -0.3 eV for Cr, +0.3 to +0.4 eV for Fe and +0.2 to +0.9 eV for Co (at most 0.3%), and no other element was tested. A distance between such a line and another element's has that error too, and shifts between like compounds should be surer. On the molecules by which we chose the PAW files, r²SCAN's shifts differed on average from those of all-electron PySCF, whose whole core relaxes, by 0.05 eV for Zr (2%; 4 molecules; 0.05 eV in the final-state part alone), 0.03 eV for O (2%; 8 molecules; 0.05 eV in the final-state part alone), 0.04 eV for N (1%; 8 molecules; 0.02 eV in the final-state part alone), 0.05 eV for C (1%; 10 molecules; 0.03 eV in the final-state part alone) and 0.18 eV for Si (7%; 6 molecules; 0.11 eV in the final-state part alone). In tests on a few insulators and semiconductors, a line moved by 0.03 eV on average and 0.16 at most with the holes twice as far apart, at the same coverage (21 holes, in PBEsol); by 0.03 eV on average and 0.10 at most with a thicker slab (9 holes, in PBEsol); by 0.01 eV on average and 0.08 at most with a finer k-mesh (15 holes, in PBEsol); by 0.03 eV on average and 0.13 at most with a cutoff of 600 eV and exact projectors (9 holes, in r²SCAN). Between our thin slabs of one compound, the distance of the substrate's own lines from each other varies by up to about 0.4 eV (0.7 in SrTiO₃). No shift of a surface species from a free molecule was checked against measurements, and such a one also has the error of the face's vacuum level. The lines are for this coverage, and include the field of the species in the other cells. In three PBEsol tests outside metals, a quarter of the coverage moved a line by 0.14 to 0.37 eV, or 14 to 27% of the species' change to the vacuum level. A line also depends on its structure: bonds 0.02 Å shorter moved one molecule's Hf 4f by 0.22 eV.", "substrate": {"about": "Its own lines are of a hole on one atom near the clean slab's middle, which is only 4 Å under its outermost atoms, moved by their initial-state shifts to the mean of that element's atoms there.", "binding_energy_eV": {"Si 2p3/2": {"r²SCAN": 108.64, "HSE06": 108.69, "PBEsol": 108.4}, "O 1s": {"r²SCAN": 537.97, "HSE06": 537.95, "PBEsol": 537.94}}, "electronic_permittivity_in_the_slab's_middle_in_r²SCAN": 2.2, "change_of_the_vacuum_level_from_the_clean_face's_in_r²SCAN_eV": -0.7}, "lines": [{"line": "Zr 3d5/2", "atom": "Zr1", "which_is": "Zr in C9H17N2O3Zr, bonded to 2 N and 5 C, and to O of the surface", "atoms_like_it_with_itself": 1, "bond_lengths_ang": {"N": [2.06, 2.12], "C": [2.5, 2.51, 2.54, 2.54, 2.56], "surface O": [1.99]}, "height_over_the_clean_face's_outermost_heavy_atom_ang": 1.8, "binding_energy_eV": {"r²SCAN": 186.67, "HSE06": 186.63, "PBEsol": 186.36}, "shifts": [{"from": "free ZrCp(NMe2)3's Zr bonded to 3 N and 5 C", "eV": {"r²SCAN": 1.21, "HSE06": 1.24, "PBEsol": 1.17}, "initial-state_part_in_r²SCAN_eV": 1.64, "final-state_part_in_r²SCAN_eV": -0.43}], "in_r²SCAN": {"bader_charge_without_and_with_the_hole_e": [2.36, 2.26], "species'_gain_of_bader_electrons_with_the_hole": 0.21, "correction_for_the_hole's_images_already_included_eV": 2.26}}, {"line": "O 1s", "atom": "O2", "which_is": "O in C9H17N2O3Zr, bonded to 2 O", "atoms_like_it_with_itself": 1, "bond_lengths_ang": {"O": [1.43, 1.43]}, "height_over_the_clean_face's_outermost_heavy_atom_ang": 1.1, "doubt": "Its energy was slow to settle, probably as electrons drifted into a level that the hole pulls down. So every functional's value may include some or all of that transfer, and a measured line may be split, or lie higher. ", "binding_energy_eV": {"r²SCAN": 540.67, "HSE06": 540.84, "PBEsol": 540.73}, "shifts": [{"from": "the substrate's own line", "eV": {"r²SCAN": 2.7, "HSE06": 2.89, "PBEsol": 2.78}, "initial-state_part_in_r²SCAN_eV": 3.17, "final-state_part_in_r²SCAN_eV": -0.47}, {"from": "free O3's O bonded to 2 O", "eV": {"r²SCAN": -6.63, "HSE06": -6.68, "PBEsol": -6.53}, "initial-state_part_in_r²SCAN_eV": -4.42, "final-state_part_in_r²SCAN_eV": -2.21}], "in_r²SCAN": {"bader_charge_without_and_with_the_hole_e": [-0.07, 0.02], "species'_gain_of_bader_electrons_with_the_hole": 0.09, "correction_for_the_hole's_images_already_included_eV": 2.23}}, {"line": "N 1s", "atom": "N3", "which_is": "N in C9H17N2O3Zr, bonded to 2 C and Zr", "atoms_like_it_with_itself": 2, "bond_lengths_ang": {"C": [1.46, 1.46], "Zr": [2.12]}, "hydrogen_bonds": ["accepted from O, 1.66 Å from the H"], "height_over_the_clean_face's_outermost_heavy_atom_ang": 2.0, "binding_energy_eV": {"r²SCAN": 403.57, "HSE06": 403.64, "PBEsol": 403.74}, "shifts": [{"from": "free ZrCp(NMe2)3's N bonded to 2 C and Zr (the mean of 3 such atoms, at 402.79 eV in r²SCAN, which lie from 402.59 to 402.92)", "eV": {"r²SCAN": 0.78, "HSE06": 0.83, "PBEsol": 0.75}, "initial-state_part_in_r²SCAN_eV": 1.25, "final-state_part_in_r²SCAN_eV": -0.47}], "in_r²SCAN": {"bader_charge_without_and_with_the_hole_e": [-1.29, -1.22], "species'_gain_of_bader_electrons_with_the_hole": 0.14, "range_of_the_like_atoms'_initial-state_shifts_from_this_one_eV": [0.0, 0.1], "correction_for_the_hole's_images_already_included_eV": 2.26}}, {"line": "C 1s", "atom": "C4", "which_is": "C in C9H17N2O3Zr, bonded to 3 H and N", "atoms_like_it_with_itself": 3, "bond_lengths_ang": {"H": [1.09, 1.1, 1.1], "N": [1.46]}, "height_over_the_clean_face's_outermost_heavy_atom_ang": 3.1, "binding_energy_eV": {"r²SCAN": 291.26, "HSE06": 291.29, "PBEsol": 291.2}, "shifts": [{"from": "free ZrCp(NMe2)3's C bonded to 3 H and N", "eV": {"r²SCAN": 0.45, "HSE06": 0.48, "PBEsol": 0.4}, "initial-state_part_in_r²SCAN_eV": 0.95, "final-state_part_in_r²SCAN_eV": -0.5}], "in_r²SCAN": {"bader_charge_without_and_with_the_hole_e": [0.33, -0.78], "species'_gain_of_bader_electrons_with_the_hole": 0.09, "range_of_the_like_atoms'_initial-state_shifts_from_this_one_eV": [-0.12, 0.11], "correction_for_the_hole's_images_already_included_eV": 2.32}}, {"line": "O 1s", "atom": "O5", "which_is": "O in C9H17N2O3Zr, bonded to O and C", "atoms_like_it_with_itself": 1, "bond_lengths_ang": {"O": [1.43], "C": [1.47]}, "hydrogen_bonds": ["accepted from O, 1.89 Å from the H"], "height_over_the_clean_face's_outermost_heavy_atom_ang": 1.6, "doubt": "Its energy was slow to settle, probably as electrons drifted into a level that the hole pulls down. So every functional's value may include some or all of that transfer, and a measured line may be split, or lie higher. ", "binding_energy_eV": {"r²SCAN": 539.16, "HSE06": 539.29, "PBEsol": 539.18}, "shifts": [{"from": "the substrate's own line", "eV": {"r²SCAN": 1.18, "HSE06": 1.34, "PBEsol": 1.24}, "initial-state_part_in_r²SCAN_eV": 1.96, "final-state_part_in_r²SCAN_eV": -0.78}, {"from": "free O3's O bonded to O", "eV": {"r²SCAN": -2.59, "HSE06": -2.47, "PBEsol": -2.59}, "initial-state_part_in_r²SCAN_eV": -0.62, "final-state_part_in_r²SCAN_eV": -1.97}], "in_r²SCAN": {"bader_charge_without_and_with_the_hole_e": [-0.56, -0.32], "species'_gain_of_bader_electrons_with_the_hole": 0.1, "correction_for_the_hole's_images_already_included_eV": 2.23}}, {"line": "O 1s", "atom": "O6", "which_is": "O in C9H17N2O3Zr, bonded to H and O", "atoms_like_it_with_itself": 1, "bond_lengths_ang": {"H": [0.99], "O": [1.43]}, "hydrogen_bonds": ["donated to O, 1.75 Å from the H"], "height_over_the_clean_face's_outermost_heavy_atom_ang": 2.0, "doubt": "Its energy was slow to settle, probably as electrons drifted into a level that the hole pulls down. So every functional's value may include some or all of that transfer, and a measured line may be split, or lie higher. ", "binding_energy_eV": {"r²SCAN": 539.06, "HSE06": 539.2, "PBEsol": 539.0}, "shifts": [{"from": "the substrate's own line", "eV": {"r²SCAN": 1.09, "HSE06": 1.25, "PBEsol": 1.06}, "initial-state_part_in_r²SCAN_eV": 1.37, "final-state_part_in_r²SCAN_eV": -0.28}, {"from": "free O3's O bonded to O", "eV": {"r²SCAN": -2.69, "HSE06": -2.55, "PBEsol": -2.78}, "initial-state_part_in_r²SCAN_eV": -1.22, "final-state_part_in_r²SCAN_eV": -1.47}], "in_r²SCAN": {"bader_charge_without_and_with_the_hole_e": [-0.64, -0.4], "species'_gain_of_bader_electrons_with_the_hole": 0.1, "correction_for_the_hole's_images_already_included_eV": 2.22}}, {"line": "C 1s", "atom": "C7", "which_is": "C in C9H17N2O3Zr, bonded to H, 2 C and Zr", "atoms_like_it_with_itself": 5, "bond_lengths_ang": {"H": [1.08], "C": [1.41, 1.42], "Zr": [2.51]}, "height_over_the_clean_face's_outermost_heavy_atom_ang": 2.7, "binding_energy_eV": {"r²SCAN": 290.18, "HSE06": 290.31, "PBEsol": 290.23}, "shifts": [{"from": "free ZrCp(NMe2)3's C bonded to H, 2 C and Zr", "eV": {"r²SCAN": 0.35, "HSE06": 0.36, "PBEsol": 0.33}, "initial-state_part_in_r²SCAN_eV": 0.86, "final-state_part_in_r²SCAN_eV": -0.51}], "in_r²SCAN": {"bader_charge_without_and_with_the_hole_e": [-0.21, -1.29], "species'_gain_of_bader_electrons_with_the_hole": 0.11, "range_of_the_like_atoms'_initial-state_shifts_from_this_one_eV": [-0.15, 0.08], "correction_for_the_hole's_images_already_included_eV": 2.3}}, {"line": "C 1s", "atom": "C8", "which_is": "C in C9H17N2O3Zr, bonded to 2 H, N and O", "atoms_like_it_with_itself": 1, "bond_lengths_ang": {"H": [1.09, 1.1], "N": [1.41], "O": [1.47]}, "height_over_the_clean_face's_outermost_heavy_atom_ang": 2.7, "binding_energy_eV": {"r²SCAN": 292.72, "HSE06": 292.85, "PBEsol": 292.61}, "shifts": [{"from": "free ZrCp(NMe2)3's C bonded to 3 H and N", "eV": {"r²SCAN": 1.91, "HSE06": 2.05, "PBEsol": 1.81}, "initial-state_part_in_r²SCAN_eV": 2.63, "final-state_part_in_r²SCAN_eV": -0.72}], "in_r²SCAN": {"bader_charge_without_and_with_the_hole_e": [0.93, -0.26], "species'_gain_of_bader_electrons_with_the_hole": 0.09, "correction_for_the_hole's_images_already_included_eV": 2.28}}, {"line": "O 1s", "atom": "O9", "which_is": "surface O bonded to Si, and to Zr of the species", "atoms_like_it_with_itself": 1, "bond_lengths_ang": {"Si": [1.6], "species Zr": [1.99]}, "height_over_the_clean_face's_outermost_heavy_atom_ang": -0.2, "binding_energy_eV": {"r²SCAN": 536.5, "HSE06": 536.48, "PBEsol": 536.53}, "shifts": [{"from": "the substrate's own line", "eV": {"r²SCAN": -1.47, "HSE06": -1.48, "PBEsol": -1.41}, "initial-state_part_in_r²SCAN_eV": -0.63, "final-state_part_in_r²SCAN_eV": -0.84}], "in_r²SCAN": {"bader_charge_without_and_with_the_hole_e": [-1.48, -0.85], "correction_for_the_hole's_images_already_included_eV": 2.13}}], "agreement_of_the_functionals": {"shifts_whose_sign_they_agree_on": 12, "shifts_whose_sign_they_disagree_on": 0, "their_mean_span": "0.13 eV, or 7% of the shifts' mean size"}, "clean_face's_top_atoms'_binding_energies_in_r²SCAN_eV": ["O bonded to H and Si, 0.3 Å deep: 538.52", "O bonded to 2 Si, 1.3 Å deep: 538.13", "O bonded to 2 Si, 1.9 Å deep: 538.04", "O bonded to 2 Si, 2.9 Å deep: 537.98"], "structure": {"about": "In Å, with z along the outward normal. The atoms with lines are numbered, and the rest of the species and the slab's nearest atoms follow.", "cell_ang": [[12.857, 0.0, 0.0], [-2.052, 12.692, 0.0], [0.0, 0.0, 23.0]], "atoms": ["Zr1 0.00 0.00 0.00", "O2 -2.06 -2.98 -0.67", "N3 0.37 2.07 0.29", "C4 -0.39 2.79 1.31", "O5 -3.22 -2.33 -0.13", "O6 -1.75 -4.07 0.19", "C7 2.23 -0.62 0.96", "C8 -2.77 -1.42 0.93", "O9 0.06 -0.18 -1.98", "C 1.70 -1.80 0.38", "C 0.58 -2.19 1.15", "C 0.42 -1.24 2.19", "C 1.44 -0.28 2.08", "H 3.08 -0.06 0.58", "H 2.07 -2.32 -0.48", "H -0.05 -3.05 0.96", "H -0.36 -1.25 2.94", "H 1.58 0.58 2.71", "C 1.73 2.57 0.20", "H 0.10 2.72 2.29", "H -0.47 3.85 1.05", "H -1.40 2.38 1.40", "H 1.74 3.63 -0.08", "H 2.26 2.48 1.16", "H 2.30 2.02 -0.55", "C -2.73 0.61 -0.35", "N -1.98 -0.36 0.45", "H -3.33 0.13 -1.12", "H -2.05 1.29 -0.87", "H -3.37 1.24 0.28", "H -1.96 -4.84 -0.39", "H -2.23 -2.02 1.66", "H -3.73 -1.09 1.34", "Si -0.10 -0.74 -3.47", "H -0.16 2.87 -1.06", "O -1.90 -6.05 -1.66", "H -4.79 -2.81 -1.07", "H -2.62 -6.69 -1.59", "O 3.63 0.18 -1.71", "H -2.68 3.37 -1.84", "H 3.47 -0.77 -1.75", "O 3.74 -3.19 -2.09", "O -4.14 -1.20 -3.10", "O 0.76 -2.11 -3.63", "O 0.46 0.34 -4.55", "O -0.57 3.54 -1.70", "O -3.58 3.13 -2.09", "O -1.62 -1.13 -3.86", "O -2.94 1.10 -3.70", "Si -1.69 -5.41 -3.16", "O -5.51 -2.99 -1.69", "H 4.61 -3.20 -1.68", "O 2.46 1.76 -3.51", "Si -3.07 -0.47 -4.07", "O -0.41 -4.44 -3.07", "Si 3.78 0.90 -3.16", "O 1.27 5.08 -3.03"]}, "run_times": ["the ground state of a slab in VASP, in PBEsol and then r²SCAN and then HSE06, with its answer to a field (143 atoms): 1,580 s on 16 vCPUs (AMD EPYC).", "a core hole of a slab in VASP, in PBEsol and then r²SCAN and then HSE06, 9 runs (143 atoms): 1,112 to 1,534 s each on 16 vCPUs (AMD EPYC, Intel Xeon)."]}